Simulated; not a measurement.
{"formula": "SrCeScO4", "space_group": "Cmc2_1", "property": "refractive index and optical absorption", "method": {"name": "r²SCAN+U by independent particles, moved to HSE06's gap, without excitons, local fields, phonons or spin–orbit coupling", "program": "dft", "known_error": "We have no test on magnets, and in our tests on 54 other crystals with direct gaps over 1.2 eV, it missed the refractive index measured below the gap by 3% on average."}, "notes": ["Spin–orbit coupling, which is left out, splits a partly filled f shell, and may change the gap and this spectrum markedly.", "The onsets share the error of HSE06's gap. We have no test on such magnets, and in our tests on 44 magnetic insulators of 3d metals HSE06 missed the measured gap by 0.7 eV on average.", "The remaining notes are on the crystal's structure and ground state.", "In our tests on UO₂, CeO₂ and CeF₃, the gap in r²SCAN+U was about 1 to 3 eV too narrow (against the measured gaps in Chen and Kaltsoyannis, J. Phys. Chem. C 126, 11426, 2022; Lukens et al., Chemical Science, 2023; and Itoh et al., Journal of Luminescence, 2009).", "r²SCAN+U can choose the wrong magnetic order, or give one to a crystal that really has none."], "caution": "Some of these results are doubtful; see the notes after them.", "structure": {"cell": {"a": 5.672, "b": 12.335, "c": 5.847}, "sites": [["Sr", "4a", 0, 0.1049, 0], ["Ce", "4a", 0, 0.3922, 0.026], ["Sc", "4a", 0, 0.2462, 0.5164], ["O", "4a", 0, 0.0834, 0.5779], ["O", "4a", 0, 0.4294, 0.4279], ["O", "8b", 0.2447, 0.273, 0.7709]], "relaxed_in": "r²SCAN+U (U = 1 eV on Ce)", "starting_structure": "a calculated one from the Materials Project"}, "values": {"refractive_index_at_long_wavelengths": 1.92, "electronic_permittivity": 3.69, "refractive_index_at_589_nm": 1.95, "refractive_index_at_589_nm_by_polarisation": {"along a": 1.92, "along b": 1.97, "along c": 1.96}, "birefringence_at_long_wavelengths": 0.045, "birefringence_at_589_nm": 0.046, "abbe_number": 46, "onset_of_direct_absorption_at_1_per_μm_eV": 3.99, "onset_above_band_gap_eV": 0.06, "onset_of_direct_absorption_at_10_per_μm_eV": 6.38, "direct_absorption_at_589_nm_per_μm": 0, "efficiency_of_an_ideal_solar_cell_0.5_μm_thick_by_direct_absorption_percent": 0.0}, "ground_state": {"method": "r²SCAN+U", "program": "dft", "energy_above_hull_meV_per_atom": 35, "magnetic_order": "ferromagnetic", "kind_of_order_is_decided_in_this_method": false}, "notes_on_the_results": {"notes": ["Every transition is moved up by 2.13 eV, which makes the least direct gap 3.96 eV, as in HSE06. The band gap in HSE06 is 3.93 eV, and without phonons nothing is absorbed between the two.", "The transition across r²SCAN+U's least direct gap, at Γ, is forbidden or nearly so: its Kane energy 2|p|²/m is under 0.01 eV. No transition at that point up to 3.0 eV higher has a mean Kane energy of 1 eV.", "Some polarisation reaches 1 per μm at 3.96 eV, and at 4.12 eV all of them do, a spread of 0.16 eV. By axis, it is first reached at 4.12 eV along a, 3.96 eV along b and 4.02 eV along c.", "The shift exceeds the gap that it corrects, so the strength of the absorption near the edge is uncertain. Where that absorption is strong, the index is uncertain too, even at long wavelengths. In a magnet one shift for all transitions is crude, and those within an ion's own shell, which colour many such crystals, are missing. r²SCAN+U misplaces the f levels of Ce, so the transitions from or to them are unreliable.", "The remaining notes are on the crystal's structure and ground state.", "The magnetic order is undecided, since the lowest states are too close to rank with confidence."]}, "run_times": {"this_property": ["HSE06 single point with band energies (14 atoms, 36 k-points, bands at 3 k-points, spin-polarised): 4.4 min on 16 vCPUs (Intel Xeon).", "r²SCAN+U single point with independent-particle optics, 2 runs (14 atoms, 200 k-points, spin-polarised): 76 s (1 k-point for the optics, 65 empty bands) and 10 min (88 empty bands, k·p interpolation between the k-points) on 16 vCPUs (Intel Xeon).", "Together these used 4.2 vCPU-hours."]}}